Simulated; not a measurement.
{"step": "CHNH* → CNH* + H*", "face": "β-Mo₂N(001)", "about": "Part of a network of reactions for the thermal atomic layer deposition of Mo2N on itself. The slab was cut from the crystal at rev-vdW-DF2's lattice (a = 4.244, c = 7.987 Å), and is 10.3 Å thick, with its lowest 67% of atoms held and Mo and N outermost. In rev-vdW-DF2 it had the lowest surface energy of 12 endings with the film's own formula, of 8 low-index faces that aren't polar, each in its smallest cell. In rev-vdW-DF2's tests of this slab with Cl, CO and an adatom, a finer k-mesh than the energies' moved an energy of adsorption by up to 0.03 eV (1.3%), a wider cell (where the site was the same) by 0.01 eV (0.4%), and more held layers by 0.01 eV (0.6%), where the percentages are of those energies' mean size. In rev-vdW-DF2 3.5% of the bulk crystal's phonon modes are imaginary, down to 125i cm⁻¹, so it may distort, though this slab didn't. By that functional's static energies this ending would take up more N wherever the film is stable, so a lone fragment here binds to a face that would probably be partly covered. Vibrations are taken on a rigid slab, so by the reduced mass the stretch of a bond to one of its N, other than H's, can be a quarter or more too low. The film is taken to be this form of the crystal, though it may grow in another, or be amorphous.", "method": "Plane-wave PAW DFT in our DFT code. rev-vdW-DF2 made the structures and vibrations, from starts that learned potentials proposed, and r²SCAN+rVV10, optB88-vdW and RPBE are single points on those structures. optB88-vdW is close kin to rev-vdW-DF2, so their agreement shows little, and RPBE has no dispersion, so it binds large fragments too weakly. A star marks what is adsorbed. Each fragment is alone in its cell on a clean face, where a film that grows is crowded and rough. Energies are electronic, with no zero-point energy unless they say so. The slab is Mo72N36, with its lowest 72 atoms held, in a cell of 1.08 nm² by 27.5 Å, with a dipole correction. Its k-mesh is 2×2 shifted for structures and 3×3 shifted for energies, which are extrapolated from a Gaussian smearing of 0.2 eV. Each energy had a search for lower electronic states. rev-vdW-DF2's also tested for a magnet, and the other methods have spin only where it found one. Wavenumbers are with the slab held still, so by the reduced mass the stretch of a bond to one of its atoms is too low, by up to about half where that atom is much the lighter. Reactants and products are each at their lowest found, and apart, from runs that aren't among those timed here. Atoms count as bonded within 1.22 times the sum of their covalent radii plus 0.1 Å, and hollows of different stacking aren't told apart.", "search": "The learned potential PET-MAD began 18 scans and 40 guesses with the bonds half made, and refined the lowest, which it also tried at 24 other places. Another learned potential climbed from 32 copies of the lowest tops. DFT tried 2 of the lowest paths, and a lower one may exist. Moves between sites and conformers are taken to be faster than the step. One calculator jumped between all these structures, which is the likely cause of any warning on its trajectory's energy.", "known_errors": ["Against 15 barriers of small molecules on Ru, Rh, Ir and NiAl, derived from measurements (three are those of functionals that match molecular beams, one of them RPBE), the mean absolute error was 0.41 eV (46% of the mean size) in rev-vdW-DF2, 0.50 (55%) in r²SCAN+rVV10, 0.35 (39%) in optB88-vdW and 0.16 (18%) in RPBE. On average rev-vdW-DF2 put the 7 from the gas 0.56 eV (77%) too low, the 5 splittings on the surface 0.29 eV (31%) too low and the 3 recombinations 0.28 eV (22%) too high. In rev-vdW-DF2, 29 differences between them of over 0.2 eV (0.87 on average) were 58% off, and 86% had the right sign. So rev-vdW-DF2 missed our pass mark (0.2 eV and 25%, with differences under 50% off and 85% right in sign). RPBE met it. Trends between faces are barely tested. No measured case had a halogen, a precursor or a large ligand, or was on Mo or a silicide.", "A random 162 steps were searched again on PET-MAD alone, about three times as hard and from another seed. In rev-vdW-DF2 its top was over 0.1 eV lower (about 14% of a typical barrier) in 24, and that much higher in 11. Only 10 of the lower ones were converged saddles that lead to the products, and those were at most 0.5 eV lower.", "As a test of the program alone, VASP made r²SCAN+rVV10 single points on the same structures for 1099 steps of smaller fragments without spin. Its barriers differed from our DFT code's by a mean 0.004 eV (0.6% of their mean size), and by at most 0.03."], "outcome": "The top is a saddle that was converged on DFT's forces, with a negative curvature along its mode. DFT relaxations from its two sides gave the structures before and after it. Those could stop at 0.05 eV/Å, so either may be a shelf and no true minimum.", "top_above_the_reactants_eV": {"rev-vdW-DF2": 0.58, "r²SCAN+rVV10": 0.58, "optB88-vdW": 0.65, "RPBE": 0.62, "range": "0.07 eV, 12% of their mean size (0.07 eV without RPBE)"}, "reaction_energy_eV": {"rev-vdW-DF2": 0.05, "r²SCAN+rVV10": 0.1, "optB88-vdW": 0.16, "RPBE": 0.12, "range": "0.11 eV, 102% of their mean size (0.11 eV without RPBE)", "signs": "agree"}, "rates": {"about": "By transition-state theory, at kT/h over the highest in free energy of the top and the two sides, with no tunnelling, diffusion or count of equivalent paths. Where two fragments meet, a constant is per site, and is to be multiplied by both coverages. The adsorbate's atoms vibrate harmonically on a rigid slab, with imaginary modes and those under 50 cm⁻¹ raised to that, which understates the entropy of what is loosely bound.", "°C": [200, 300, 400], "forward": {"rev-vdW-DF2_zero_point_change_to_the_top_eV": -0.13, "rev-vdW-DF2_prefactor_over_the_top_at_300_°C_per_s": "1.0e+13", "log10_rate_constant_per_s": {"rev-vdW-DF2": [8.2, 9.1, 9.7], "r²SCAN+rVV10": [8.2, 9.1, 9.7], "optB88-vdW": [7.4, 8.4, 9.2], "RPBE": [7.8, 8.7, 9.4], "range": [0.8, 0.7, 0.5], "range_without_RPBE": [0.8, 0.7, 0.5]}}, "backward": {"rev-vdW-DF2_zero_point_change_to_the_top_eV": 0.03, "rev-vdW-DF2_prefactor_over_the_top_at_300_°C_per_s": "6.4e+12", "log10_rate_constant_per_s": {"rev-vdW-DF2": [6.8, 7.9, 8.6], "r²SCAN+rVV10": [7.4, 8.3, 9.0], "optB88-vdW": [7.2, 8.2, 8.9], "RPBE": [7.2, 8.2, 8.9], "range": [0.6, 0.4, 0.4], "range_without_RPBE": [0.6, 0.4, 0.4]}}}, "in_rev-vdW-DF2": {"apart": {"CHNH*": "C to 2 Mo; N to 2 Mo", "CNH*": "C to 4 Mo; N to 2 Mo", "H*": "H to 4 Mo"}, "along_the_path": {"before": {"eV_against_the_top_on_the_structures_mesh": -0.58, "parting_C1–H2_Å": 1.11, "bonded": "C to 2 Mo; N to 2 Mo"}, "top": {"eV_against_the_top_on_the_structures_mesh": 0.0, "parting_C1–H2_Å": 1.55, "bonded": "C to 4 Mo; H to 1 Mo; N to 2 Mo"}, "after": {"eV_against_the_top_on_the_structures_mesh": -0.4, "parting_C1–H2_Å": 2.51, "bonded": "C to 5 Mo; H to 1 Mo; N to 2 Mo"}}, "at_the_top": {"bonds_to_the_slab_Å": {"C1–Mo(s)": [2.12, 2.13, 2.4, 2.5], "H2–Mo(s)": [1.79], "N3–Mo(s)": [2.17, 2.27]}, "own_bonds_Å": {"C1–N3": 1.37, "N3–H4": 1.02}, "bader_charge_e": -1.15, "bader_charges_e": {"C1": -0.19, "H2": -0.16, "N3": -1.19, "H4": 0.39}, "work_function_eV": {"clean": 4.15, "with_it": 3.97}, "d_band_centre_of_the_bonded_atoms_when_clean_eV": -0.3, "largest_move_of_a_slab_atom_Å": 0.17, "wavenumbers_cm-1": "765i 284 294 376 411 494 538 787 994 1201 1606 3367", "structure_Å": "C1 0.00 0.00 0.81; H2 0.93 1.06 1.47; N3 -1.22 -0.01 1.44; H4 -1.29 -0.07 2.46; Mo(s) -1.75 -1.43 -0.26; Mo(s) 1.19 1.40 -0.27; Mo(s) -1.73 1.32 -0.20; Mo(s) 1.12 -1.46 -0.24"}}, "doubts": ["Some of these results are doubtful; see the notes after them."], "notes_on_the_results": {"doubts": ["CNH* had the program's warning on its electronic state: density in vacuum."]}, "run_times": ["a search for a fragment's poses with the learned potential PET-MAD (112 atoms): 203 s on 16 vCPUs (Intel Xeon).", "a search for a step's saddles with the learned potential PET-MAD (112 atoms): 542 s on 16 vCPUs (AMD EPYC).", "rev-vdW-DF2 search for a saddle and its ends in our DFT code, with the learned potential PET-MAD choosing the steps (112 atoms): 2,393 s on 16 vCPUs (Intel Xeon).", "rev-vdW-DF2 relaxation of a slab in our DFT code (108 atoms): 56 s on 16 vCPUs (AMD EPYC).", "rev-vdW-DF2 single point on a slab in our DFT code, with a search for lower electronic states, 3 runs (108 to 112 atoms): 31 to 1,546 s each on 16 vCPUs (AMD EPYC, Intel Xeon).", "r²SCAN+rVV10 single point on a slab in our DFT code, with a search for lower electronic states, 2 runs (108 to 112 atoms): 185 to 227 s each on 16 vCPUs (AMD EPYC).", "optB88-vdW single point on a slab in our DFT code, with a search for lower electronic states, 2 runs (108 to 112 atoms): 79 to 95 s each on 16 vCPUs (AMD EPYC, Intel Xeon).", "RPBE single point on a slab in our DFT code, with a search for lower electronic states, 2 runs (108 to 112 atoms): 119 to 122 s each on 16 vCPUs (Intel Xeon).", "searches for saddles and their ends with a learned potential, and not DFT (112 atoms): 15 s on one shared H100.", "rev-vdW-DF2 force constants of an adsorbate by finite differences in our DFT code (112 atoms): 565 s on 16 vCPUs (AMD EPYC)."]}